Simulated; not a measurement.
{"material": "ZrGa₂ on Ge(110)", "family": "metallic compounds on silicon and germanium", "design": {"semiconductor": "Ge", "face": "(110)", "contact": "ZrGa2"}, "name": "ZrGa₂ on Ge(110)", "semiconductor": "Ge", "semiconductor_face": "(110)", "contact": "ZrGa2", "contact_structure": "relaxed from COD 1522709", "contact_space_group": "Cmmm", "spin": "none, so any magnetic order is left out", "terminating_element": null, "segregated_element": null, "method": "Periodic cells of alternating semiconductor and contact, each with two interfaces and its own orientation of the contact, which takes the strain. The learned potential PET-MAD chose each cell's endings and arrangement. Our DFT code then relaxed all but the semiconductor's middle in r²SCAN (PAW, 480 eV). A barrier joins r²SCAN's Fermi level to the bulk's HSE06 band edges through the electrostatic potential in that middle, with spin–orbit coupling in the valence edge. It and the interface energy are means of the cell's two interfaces. The interface energy is against the bulk semiconductor and the strained contact, whose strain energy is the learned potential's, at the chemical potentials given, which are in the middle of any range that is left free, and against the pure element for any added atoms. That with no reservoir has each cell at the potentials that favour it least, of those that the two crystals allow. A relaxation has settled once its forces are under 0.12 eV/Å and the next step promises under 0.03 eV, or once they are under 0.35 eV/Å and two steps have gained under 0.03 eV.", "check_against_measurements": {"summary": "This method failed its comparison with measurements on such contacts. Against published barriers of 12 compound contacts on Si and Ge, half of them sputtered nitrides and most with one reading, it was 0.30 eV off (root mean square). The difference between two contacts was 0.36 eV off, which is worse than the 0.26 eV of predicting none, and had the right sign in only 7 of 18 pairs that differ by 0.2 eV or more. Three of the nitrides, including the worst miss, had an amorphous layer at the interface, which the calculation lacks, but it fails without them too. SiGe and interface energies are unchecked. So these values are this method's, and aren't known to be a real contact's.", "properties": {}}, "known_limit": "In the comparison with measurements, six of the seven contacts on Ge whose electron barriers were calculated under 0.35 eV measure 0.49 to 0.60 eV. So a low calculated electron barrier on Ge, or a high one for holes, is probably not a real contact's.", "notes": ["every interface is clean and at 0 K; the search lets the outer 3 to 4 Å of each crystal mix, which for a reactive metal can take up most or all of the contact, as that may be only 11 Å thick", "the search is short and can miss the lowest arrangement, and the barriers have no image lowering or band bending", "the k-mesh is shifted to leave out the zone's centre, so states at a band's very edge aren't sampled; a negative barrier means that the Fermi level lies in the band, and its size is rough", "VASP supplied the band edges' small steps from the k-mesh to the true extrema, and the spin–orbit shift"], "caution": "Some of these results are doubtful; see the notes after them.", "electron_barrier_eV": 0.43, "hole_barrier_eV": 0.22, "hse06_band_gap_eV": 0.65, "interface_energy_J_per_m2": 0.73, "interface_energy_with_no_reservoir_J_per_m2": 1.43, "values_are": "means over the cells", "cells_without_a_result": 0, "barrier_standard_error_eV": 0.07, "barrier_standard_error_is": "from the 0.14 eV by which such a contact's cells usually scatter", "chemical_potentials_against_the_elements_eV": {"Ge": 0.0, "Zr": -0.93, "Ga": -0.46}, "cells": [{"contact_face": "(010)", "contact_strains_percent": [5.5, -1.5], "area_angstrom2": 68.3, "formula": "Ga32Ge76Zr23", "electron_barrier_eV": 0.32, "hole_barrier_eV": 0.34, "interface_energy_J_per_m2": 0.61, "rough_electron_barriers_at_the_semiconductors_upper_and_lower_faces_from_the_field_in_its_middle_eV": [0.18, 0.45], "depth_of_the_deepest_atom_whose_bonding_differs_from_the_bulks_angstrom": 4.1, "k_mesh": [6, 2, 1], "largest_force_eV_per_angstrom": 0.119, "relaxation_settled": true, "thickest_mixed_layer_angstrom": 2.4, "contact_atoms": 55, "contact_atoms_over_3.6_angstrom_from_the_semiconductors": 34, "structure_from_the_learned_potential": {"lattice_angstrom": [[0.0, 5.676, 0.0], [-12.04, 0.0, 0.0], [-3.625, 1.222, 40.129]], "species": ["Ga", "Ga", "Ga", "Ga", "Ga", "Ga", "Ga", "Ga", "Zr", "Zr", "Zr", "Zr", "Ge", "Ge", "Ge", "Ge", "Zr", "Ge", "Ge", "Ge", "Ge", "Ge", "Ge", "Ge", "Ge", "Ge", "Ge", "Ge", "Ge", "Ge", "Ge", "Ge", "Ge", "Ge", "Ge", "Ge", "Ge", "Ge", "Ge", "Ge", "Ge", "Ge", "Ge", "Ge", "Ge", "Ge", "Ge", "Ge", "Ge", "Ge", "Ge", "Ge", "Ge", "Ge", "Ge", "Ge", "Ge", "Ge", "Ge", "Ge", "Ge", "Ge", "Ge", "Ge", "Ge", "Ge", "Ge", "Ge", "Ge", "Ge", "Ge", "Ge", "Ge", "Ge", "Ge", "Ge", "Ge", "Ge", "Ge", "Ge", "Ge", "Ge", "Ge", "Zr", "Ge", "Ge", "Ge", "Ge", "Ge", "Ge", "Zr", "Zr", "Zr", "Zr", "Zr", "Ga", "Ga", "Ga", "Ga", "Ga", "Ga", "Ga", "Ga", "Zr", "Zr", "Zr", "Zr", "Ga", "Ga", "Ga", "Ga", "Ga", "Ga", "Ga", "Ga", "Zr", "Zr", "Zr", "Zr", "Ga", "Ga", "Ga", "Ga", "Ga", "Ga", "Ga", "Ga", "Zr", "Zr", "Zr", "Zr"], "cartesian_positions_angstrom": [[-11.087, 0.859, -14.918], [-11.103, 3.691, -14.886], [-8.14, 0.885, -14.886], [-2.007, 0.816, -14.888], [-8.187, 3.72, -14.849], [-5.134, 0.882, -14.52], [-1.976, 3.654, -14.801], [-5.061, 3.689, -14.471], [-9.696, 2.282, -12.933], [-0.421, 5.185, -12.932], [-3.218, 2.158, -12.783], [-6.966, 5.158, -12.78], [-3.487, 4.982, -12.613], [-9.672, 5.114, -12.625], [-6.646, 2.36, -12.491], [-0.474, 2.39, -12.48], [-2.0, 4.238, -10.342], [-2.022, 1.477, -10.112], [-6.162, 1.496, -10.166], [-4.203, 5.723, -10.161], [-9.899, 1.6, -10.173], [-8.076, 5.564, -10.141], [-11.846, 0.094, -10.15], [-11.986, 4.28, -8.059], [-10.004, 2.816, -8.05], [-8.032, 4.27, -8.043], [-6.051, 2.821, -8.056], [-4.068, 4.272, -8.038], [-2.021, 2.862, -7.957], [-2.007, 1.419, -6.02], [-10.033, 1.419, -6.02], [-6.02, 1.419, -6.02], [0.0, 0.0, -6.02], [-8.027, 0.0, -6.02], [-4.013, 0.0, -6.02], [0.0, 4.257, -4.013], [-8.027, 4.257, -4.013], [-4.013, 4.257, -4.013], [-10.033, 2.838, -4.013], [-6.02, 2.838, -4.013], [-2.007, 2.838, -4.013], [-10.033, 1.419, -2.007], [-6.02, 1.419, -2.007], [-2.007, 1.419, -2.007], [-8.027, 0.0, -2.007], [-4.013, 0.0, -2.007], [0.0, 0.0, -2.007], [-8.027, 4.257, 0.0], [-4.013, 4.257, 0.0], [0.0, 4.257, 0.0], [-6.02, 2.838, 0.0], [-2.007, 2.838, 0.0], [-10.033, 2.838, 0.0], [-6.02, 1.419, 2.007], [-2.007, 1.419, 2.007], [-10.033, 1.419, 2.007], [-4.013, 0.0, 2.007], [0.0, 0.0, 2.007], [-8.027, 0.0, 2.007], [-4.013, 4.257, 4.013], [0.0, 4.257, 4.013], [-8.027, 4.257, 4.013], [-2.007, 2.838, 4.013], [-10.033, 2.838, 4.013], [-6.02, 2.838, 4.013], [-2.007, 1.419, 6.02], [-10.033, 1.419, 6.02], [-6.02, 1.419, 6.02], [0.0, 0.0, 6.02], [-8.027, 0.0, 6.02], [-4.013, 0.0, 6.02], [-0.002, 4.258, 8.02], [-4.012, 4.233, 8.022], [-8.014, 4.248, 8.023], [-10.024, 2.858, 8.03], [-1.997, 2.845, 8.032], [-6.029, 2.825, 8.038], [-3.986, 5.673, 9.991], [-10.052, 1.443, 10.029], [-12.027, 5.593, 10.085], [-8.123, 5.565, 10.09], [-2.058, 1.512, 10.094], [-5.967, 1.496, 10.108], [-0.182, 1.516, 12.329], [-8.974, 4.335, 12.268], [-11.502, 4.333, 12.267], [-3.536, 4.905, 12.299], [-5.468, 2.805, 12.322], [-2.87, 2.492, 12.333], [-9.182, 1.849, 12.361], [-6.476, 5.658, 12.376], [-1.36, 3.805, 14.285], [-7.389, 3.208, 14.312], [-10.12, 0.293, 14.374], [-4.088, 0.932, 14.366], [-10.391, 3.171, 14.823], [-1.102, 0.874, 14.94], [-4.279, 3.686, 14.962], [-7.156, 0.477, 15.005], [-2.681, 5.03, 16.656], [-8.692, 4.754, 16.641], [-5.708, 2.076, 16.65], [-11.72, 2.023, 16.734], [-11.709, 4.861, 17.032], [-8.734, 1.949, 17.032], [-2.668, 2.178, 17.045], [-5.685, 4.909, 17.099], [-1.114, 3.45, 18.965], [-10.27, 0.662, 18.955], [-7.185, 3.409, 18.931], [-4.231, 0.725, 18.953], [-10.14, 3.513, 18.955], [-7.253, 0.576, 18.971], [-4.141, 3.557, 18.971], [-1.216, 0.606, 18.947], [-11.683, 4.897, 20.867], [-8.704, 2.036, 20.868], [-5.727, 4.884, 20.86], [-2.677, 2.074, 20.848], [-11.672, 2.05, 21.241], [-8.697, 4.877, 21.269], [-5.728, 2.06, 21.233], [-2.685, 4.915, 21.162], [-10.226, 3.45, 23.088], [-7.162, 0.649, 23.095], [-4.235, 3.466, 23.039], [-1.128, 0.681, 23.049], [-1.202, 3.525, 23.362], [-10.069, 0.611, 23.572], [-7.317, 3.488, 23.565], [-4.175, 0.617, 23.373]]}, "structure_relaxed_in_r2scan": {"lattice_angstrom": [[0.0, 5.676, 0.0], [-12.04, 0.0, 0.0], [-3.603, 1.22, 40.09]], "species": ["Ga", "Ga", "Ga", "Ga", "Ga", "Ga", "Ga", "Ga", "Zr", "Zr", "Zr", "Zr", "Ge", "Ge", "Ge", "Ge", "Zr", "Ge", "Ge", "Ge", "Ge", "Ge", "Ge", "Ge", "Ge", "Ge", "Ge", "Ge", "Ge", "Ge", "Ge", "Ge", "Ge", "Ge", "Ge", "Ge", "Ge", "Ge", "Ge", "Ge", "Ge", "Ge", "Ge", "Ge", "Ge", "Ge", "Ge", "Ge", "Ge", "Ge", "Ge", "Ge", "Ge", "Ge", "Ge", "Ge", "Ge", "Ge", "Ge", "Ge", "Ge", "Ge", "Ge", "Ge", "Ge", "Ge", "Ge", "Ge", "Ge", "Ge", "Ge", "Ge", "Ge", "Ge", "Ge", "Ge", "Ge", "Ge", "Ge", "Ge", "Ge", "Ge", "Ge", "Zr", "Ge", "Ge", "Ge", "Ge", "Ge", "Ge", "Zr", "Zr", "Zr", "Zr", "Zr", "Ga", "Ga", "Ga", "Ga", "Ga", "Ga", "Ga", "Ga", "Zr", "Zr", "Zr", "Zr", "Ga", "Ga", "Ga", "Ga", "Ga", "Ga", "Ga", "Ga", "Zr", "Zr", "Zr", "Zr", "Ga", "Ga", "Ga", "Ga", "Ga", "Ga", "Ga", "Ga", "Zr", "Zr", "Zr", "Zr"], "cartesian_positions_angstrom": [[-11.09, 0.843, -14.938], [-11.123, 3.68, -14.939], [-8.207, 0.859, -14.898], [-1.986, 0.843, -14.887], [-8.229, 3.679, -14.896], [-5.116, 0.881, -14.408], [-1.973, 3.689, -14.851], [-5.075, 3.674, -14.387], [-9.707, 2.277, -12.975], [-0.438, 5.145, -12.962], [-3.074, 2.223, -12.78], [-7.086, 5.086, -12.84], [-3.421, 5.033, -12.631], [-9.744, 5.101, -12.712], [-6.69, 2.288, -12.518], [-0.395, 2.334, -12.66], [-2.085, 4.186, -10.303], [-2.053, 1.456, -10.089], [-6.176, 1.527, -10.148], [-4.195, 5.776, -10.113], [-9.895, 1.571, -10.21], [-8.054, 5.55, -10.16], [-11.918, 0.103, -10.163], [-11.986, 4.305, -8.073], [-10.008, 2.806, -8.072], [-8.034, 4.286, -8.052], [-6.049, 2.836, -8.04], [-4.065, 4.28, -8.023], [-2.008, 2.847, -7.947], [-2.007, 1.419, -6.02], [-10.033, 1.419, -6.02], [-6.02, 1.419, -6.02], [0.0, 0.0, -6.02], [-8.027, 0.0, -6.02], [-4.013, 0.0, -6.02], [0.0, 4.257, -4.013], [-8.027, 4.257, -4.013], [-4.013, 4.257, -4.013], [-10.033, 2.838, -4.013], [-6.02, 2.838, -4.013], [-2.007, 2.838, -4.013], [-10.033, 1.419, -2.007], [-6.02, 1.419, -2.007], [-2.007, 1.419, -2.007], [-8.027, 0.0, -2.007], [-4.013, 0.0, -2.007], [0.0, 0.0, -2.007], [-8.027, 4.257, 0.0], [-4.013, 4.257, 0.0], [0.0, 4.257, 0.0], [-6.02, 2.838, 0.0], [-2.007, 2.838, 0.0], [-10.033, 2.838, 0.0], [-6.02, 1.419, 2.007], [-2.007, 1.419, 2.007], [-10.033, 1.419, 2.007], [-4.013, 0.0, 2.007], [0.0, 0.0, 2.007], [-8.027, 0.0, 2.007], [-4.013, 4.257, 4.013], [0.0, 4.257, 4.013], [-8.027, 4.257, 4.013], [-2.007, 2.838, 4.013], [-10.033, 2.838, 4.013], [-6.02, 2.838, 4.013], [-2.007, 1.419, 6.02], [-10.033, 1.419, 6.02], [-6.02, 1.419, 6.02], [0.0, 0.0, 6.02], [-8.027, 0.0, 6.02], [-4.013, 0.0, 6.02], [-0.008, 4.267, 8.023], [-4.013, 4.223, 8.015], [-8.006, 4.231, 8.002], [-10.032, 2.861, 8.028], [-1.994, 2.845, 8.02], [-6.022, 2.816, 8.017], [-4.004, 5.638, 9.994], [-10.008, 1.396, 9.985], [-12.023, 5.593, 10.083], [-8.079, 5.556, 10.042], [-2.087, 1.496, 10.049], [-5.975, 1.491, 10.076], [-0.308, 1.481, 12.368], [-8.964, 4.51, 12.281], [-11.511, 4.312, 12.262], [-3.384, 5.027, 12.33], [-5.495, 2.818, 12.247], [-2.936, 2.517, 12.269], [-9.357, 1.97, 12.315], [-6.398, 5.64, 12.365], [-1.403, 3.812, 14.241], [-7.442, 3.21, 14.235], [-10.145, 0.387, 14.344], [-4.065, 0.938, 14.38], [-10.37, 3.296, 14.915], [-1.069, 0.9, 15.005], [-4.282, 3.691, 14.973], [-7.143, 0.47, 15.004], [-2.67, 5.016, 16.63], [-8.695, 4.764, 16.57], [-5.708, 2.105, 16.604], [-11.696, 2.08, 16.76], [-11.715, 4.916, 17.065], [-8.703, 1.959, 17.068], [-2.632, 2.176, 17.069], [-5.698, 4.932, 17.133], [-1.085, 3.439, 18.969], [-10.266, 0.698, 18.978], [-7.167, 3.403, 18.952], [-4.226, 0.754, 18.945], [-10.124, 3.536, 18.953], [-7.273, 0.577, 19.024], [-4.094, 3.589, 18.962], [-1.228, 0.595, 18.977], [-11.659, 4.906, 20.867], [-8.728, 2.078, 20.911], [-5.693, 4.874, 20.862], [-2.684, 2.088, 20.853], [-11.656, 2.058, 21.233], [-8.68, 4.914, 21.312], [-5.748, 2.057, 21.199], [-2.667, 4.93, 21.144], [-10.238, 3.469, 23.091], [-7.162, 0.647, 23.091], [-4.216, 3.48, 23.016], [-1.126, 0.665, 23.012], [-1.189, 3.513, 23.279], [-10.036, 0.633, 23.597], [-7.316, 3.487, 23.555], [-4.194, 0.632, 23.302]]}}, {"contact_face": "(010)", "contact_strains_percent": [-2.8, -5.0], "area_angstrom2": 91.1, "formula": "Ga60Ge101Zr39", "electron_barrier_eV": 0.47, "hole_barrier_eV": 0.19, "interface_energy_J_per_m2": 0.65, "depth_of_the_deepest_atom_whose_bonding_differs_from_the_bulks_angstrom": 4.2, "k_mesh": [4, 2, 1], "largest_force_eV_per_angstrom": 0.1, "relaxation_settled": true, "thickest_mixed_layer_angstrom": 1.6, "contact_atoms": 99, "contact_atoms_over_3.6_angstrom_from_the_semiconductors": 73, "structure_from_the_learned_potential": {"lattice_angstrom": [[8.027, 0.0, 0.0], [0.0, 11.351, 0.0], [4.016, -3.847, 44.4]], "species": ["Ga", "Ga", "Zr", "Zr", "Zr", "Zr", "Zr", "Zr", "Ga", "Ga", "Ga", "Ga", "Ga", "Ga", "Ga", "Ga", "Ga", "Ga", "Zr", "Zr", "Zr", "Zr", "Zr", "Zr", "Ge", "Ge", "Ge", "Ge", "Ge", "Ge", "Ge", "Ge", "Zr", "Zr", "Ge", "Ge", "Ge", "Ge", "Ge", "Ge", "Ge", "Ge", "Ge", "Ge", "Ge", "Ge", "Ge", "Ge", "Ge", "Ge", "Ge", "Ge", "Ge", "Ge", "Ge", "Ge", "Ge", "Ge", "Ge", "Ge", "Ge", "Ge", "Ge", "Ge", "Ge", "Ge", "Ge", "Ge", "Ge", "Ge", "Ge", "Ge", "Ge", "Ge", "Ge", "Ge", "Ge", "Ge", "Ge", "Ge", "Ge", "Ge", "Ge", "Ge", "Ge", "Ge", "Ge", "Ge", "Ge", "Ge", "Ge", "Ge", "Ge", "Ge", "Ge", "Ge", "Ge", "Ge", "Ge", "Ge", "Ge", "Ge", "Ge", "Ge", "Ge", "Ge", "Ge", "Ge", "Ge", "Ge", "Ge", "Ge", "Ge", "Ge", "Ge", "Ge", "Ge", "Ge", "Ge", "Ge", "Ge", "Zr", "Ge", "Ge", "Ge", "Ge", "Ge", "Ge", "Zr", "Zr", "Zr", "Zr", "Zr", "Zr", "Ga", "Ga", "Ga", "Ga", "Ga", "Ga", "Ga", "Ga", "Ga", "Ga", "Ga", "Ga", "Zr", "Zr", "Zr", "Zr", "Zr", "Zr", "Ga", "Ga", "Ga", "Ga", "Ga", "Ga", "Ga", "Ga", "Ga", "Ga", "Ga", "Ga", "Zr", "Zr", "Zr", "Zr", "Zr", "Zr", "Ga", "Ga", "Ga", "Ga", "Ga", "Ga", "Ga", "Ga", "Ga", "Ga", "Ga", "Ga", "Zr", "Zr", "Zr", "Zr", "Zr", "Zr", "Ga", "Ga", "Ga", "Ga", "Ga", "Ga", "Ga", "Ga", "Ga", "Ga", "Ga", "Ga"], "cartesian_positions_angstrom": [[2.01, 11.166, -16.417], [6.02, 11.167, -16.399], [4.01, 1.725, -16.285], [0.007, 9.275, -16.304], [0.008, 1.72, -16.26], [4.01, 9.274, -16.272], [0.013, 5.519, -16.209], [4.004, 5.499, -16.193], [1.999, 3.604, -15.634], [6.034, 3.606, -15.656], [2.024, 7.396, -15.636], [6.01, 7.392, -15.657], [6.031, 1.292, -14.267], [2.011, 1.282, -14.269], [2.005, 9.635, -14.255], [6.032, 9.626, -14.255], [1.991, 5.506, -13.879], [6.047, 5.508, -13.893], [0.002, 7.585, -13.459], [4.022, 3.46, -13.421], [0.002, 3.519, -13.372], [4.02, 7.533, -13.349], [4.021, 11.166, -12.769], [0.002, 11.149, -12.754], [6.104, 2.182, -11.942], [1.929, 2.179, -11.948], [2.113, 9.308, -11.766], [5.923, 9.31, -11.762], [1.913, 6.709, -11.432], [6.123, 6.699, -11.434], [4.014, 5.397, -11.338], [0.009, 5.013, -10.841], [0.003, 8.326, -10.226], [4.012, 2.806, -10.237], [4.015, 11.094, -9.991], [0.001, 11.164, -9.963], [6.066, 1.189, -9.614], [1.962, 1.189, -9.619], [4.014, 4.511, -8.17], [0.004, 4.426, -8.226], [2.01, 8.283, -8.183], [6.018, 8.281, -8.186], [1.987, 2.987, -7.912], [6.044, 2.991, -7.913], [4.016, 9.738, -7.964], [0.002, 9.779, -7.845], [6.02, 7.095, -6.02], [6.02, 1.419, -6.02], [2.007, 7.095, -6.02], [2.007, 1.419, -6.02], [0.0, 0.0, -6.02], [0.0, 5.676, -6.02], [4.013, 0.0, -6.02], [4.013, 5.676, -6.02], [0.0, 9.932, -4.013], [0.0, 4.257, -4.013], [4.013, 9.932, -4.013], [4.013, 4.257, -4.013], [2.007, 2.838, -4.013], [2.007, 8.514, -4.013], [6.02, 2.838, -4.013], [6.02, 8.514, -4.013], [2.007, 1.419, -2.007], [2.007, 7.095, -2.007], [6.02, 1.419, -2.007], [6.02, 7.095, -2.007], [4.013, 5.676, -2.007], [4.013, 0.0, -2.007], [0.0, 5.676, -2.007], [0.0, 0.0, -2.007], [4.013, 4.257, 0.0], [4.013, 9.932, 0.0], [0.0, 4.257, 0.0], [0.0, 9.932, 0.0], [6.02, 8.514, 0.0], [6.02, 2.838, 0.0], [2.007, 8.514, 0.0], [2.007, 2.838, 0.0], [6.02, 7.095, 2.007], [6.02, 1.419, 2.007], [2.007, 7.095, 2.007], [2.007, 1.419, 2.007], [0.0, 0.0, 2.007], [0.0, 5.676, 2.007], [4.013, 0.0, 2.007], [4.013, 5.676, 2.007], [0.0, 9.932, 4.013], [0.0, 4.257, 4.013], [4.013, 9.932, 4.013], [4.013, 4.257, 4.013], [2.007, 2.838, 4.013], [2.007, 8.514, 4.013], [6.02, 2.838, 4.013], [6.02, 8.514, 4.013], [2.007, 1.419, 6.02], [2.007, 7.095, 6.02], [6.02, 1.419, 6.02], [6.02, 7.095, 6.02], [4.013, 5.676, 6.02], [4.013, 0.0, 6.02], [0.0, 5.676, 6.02], [0.0, 0.0, 6.02], [6.018, 2.948, 7.96], [2.004, 2.901, 7.966], [0.001, 9.87, 8.02], [4.009, 9.872, 8.022], [6.018, 8.454, 8.042], [3.982, 4.328, 8.062], [0.027, 4.33, 8.063], [2.005, 8.436, 8.131], [6.021, 1.51, 9.912], [2.005, 1.502, 9.917], [0.019, 0.028, 9.951], [3.992, 0.032, 9.953], [6.015, 7.039, 10.073], [3.97, 5.615, 10.184], [0.035, 5.616, 10.184], [2.002, 7.142, 10.307], [6.018, 8.742, 11.878], [6.025, 2.751, 12.142], [2.008, 2.511, 12.171], [6.014, 11.309, 12.201], [3.966, 4.189, 12.254], [0.06, 4.192, 12.256], [0.738, 10.874, 12.347], [3.266, 10.87, 12.347], [2.005, 8.464, 12.569], [6.018, 6.74, 13.17], [8.018, 1.724, 14.205], [4.015, 1.724, 14.205], [4.179, 9.11, 14.318], [7.858, 9.109, 14.317], [4.082, 5.471, 14.68], [7.956, 5.469, 14.683], [2.004, 11.095, 14.909], [2.003, 7.286, 14.962], [2.003, 3.605, 15.027], [6.019, 11.116, 15.039], [6.018, 3.545, 15.181], [6.018, 7.372, 15.525], [2.003, 1.633, 16.597], [2.002, 9.243, 16.592], [6.015, 1.62, 16.804], [2.004, 5.409, 16.882], [6.015, 9.309, 16.995], [6.017, 5.393, 17.071], [3.945, 11.122, 17.246], [0.06, 11.122, 17.248], [0.043, 3.496, 17.332], [3.964, 3.496, 17.33], [3.898, 7.358, 17.352], [0.108, 7.358, 17.355], [8.033, 1.633, 19.299], [4.006, 1.633, 19.298], [8.017, 5.431, 19.328], [4.022, 5.431, 19.326], [8.027, 9.243, 19.308], [4.014, 9.243, 19.307], [6.018, 11.14, 19.27], [2.005, 11.115, 19.32], [6.018, 3.518, 19.317], [2.005, 3.538, 19.354], [6.018, 7.338, 19.295], [2.005, 7.34, 19.403], [7.993, 11.116, 21.317], [4.048, 11.116, 21.317], [8.0, 3.529, 21.324], [4.041, 3.529, 21.323], [7.983, 7.336, 21.326], [4.057, 7.335, 21.325], [6.02, 1.651, 21.848], [2.007, 1.645, 21.756], [6.02, 5.426, 21.807], [2.007, 5.439, 21.74], [6.02, 9.232, 21.831], [2.007, 9.225, 21.755], [6.022, 11.124, 23.652], [2.007, 11.123, 23.569], [6.02, 3.532, 23.651], [2.01, 3.532, 23.572], [6.022, 7.327, 23.647], [2.008, 7.328, 23.583], [8.055, 1.652, 24.113], [3.988, 1.648, 24.113], [8.053, 5.425, 24.076], [3.99, 5.428, 24.073], [8.054, 9.23, 24.084], [3.989, 9.232, 24.083], [8.026, 3.526, 26.133], [4.024, 3.528, 26.118], [8.036, 7.329, 26.068], [4.014, 7.334, 26.066], [8.025, 11.135, 26.132], [4.021, 11.132, 26.141], [6.024, 1.656, 26.145], [2.009, 1.657, 26.173], [6.025, 5.364, 26.04], [2.007, 5.353, 26.066], [6.021, 9.308, 26.056], [2.013, 9.32, 26.083]]}, "structure_relaxed_in_r2scan": {"lattice_angstrom": [[8.027, 0.0, 0.0], [0.0, 11.351, 0.0], [4.015, -3.776, 44.079]], "species": ["Ga", "Ga", "Zr", "Zr", "Zr", "Zr", "Zr", "Zr", "Ga", "Ga", "Ga", "Ga", "Ga", "Ga", "Ga", "Ga", "Ga", "Ga", "Zr", "Zr", "Zr", "Zr", "Zr", "Zr", "Ge", "Ge", "Ge", "Ge", "Ge", "Ge", "Ge", "Ge", "Zr", "Zr", "Ge", "Ge", "Ge", "Ge", "Ge", "Ge", "Ge", "Ge", "Ge", "Ge", "Ge", "Ge", "Ge", "Ge", "Ge", "Ge", "Ge", "Ge", "Ge", "Ge", "Ge", "Ge", "Ge", "Ge", "Ge", "Ge", "Ge", "Ge", "Ge", "Ge", "Ge", "Ge", "Ge", "Ge", "Ge", "Ge", "Ge", "Ge", "Ge", "Ge", "Ge", "Ge", "Ge", "Ge", "Ge", "Ge", "Ge", "Ge", "Ge", "Ge", "Ge", "Ge", "Ge", "Ge", "Ge", "Ge", "Ge", "Ge", "Ge", "Ge", "Ge", "Ge", "Ge", "Ge", "Ge", "Ge", "Ge", "Ge", "Ge", "Ge", "Ge", "Ge", "Ge", "Ge", "Ge", "Ge", "Ge", "Ge", "Ge", "Ge", "Ge", "Ge", "Ge", "Ge", "Ge", "Ge", "Ge", "Zr", "Ge", "Ge", "Ge", "Ge", "Ge", "Ge", "Zr", "Zr", "Zr", "Zr", "Zr", "Zr", "Ga", "Ga", "Ga", "Ga", "Ga", "Ga", "Ga", "Ga", "Ga", "Ga", "Ga", "Ga", "Zr", "Zr", "Zr", "Zr", "Zr", "Zr", "Ga", "Ga", "Ga", "Ga", "Ga", "Ga", "Ga", "Ga", "Ga", "Ga", "Ga", "Ga", "Zr", "Zr", "Zr", "Zr", "Zr", "Zr", "Ga", "Ga", "Ga", "Ga", "Ga", "Ga", "Ga", "Ga", "Ga", "Ga", "Ga", "Ga", "Zr", "Zr", "Zr", "Zr", "Zr", "Zr", "Ga", "Ga", "Ga", "Ga", "Ga", "Ga", "Ga", "Ga", "Ga", "Ga", "Ga", "Ga"], "cartesian_positions_angstrom": [[2.007, 11.184, -15.878], [6.014, 11.179, -15.959], [4.002, 1.723, -16.17], [0.006, 9.297, -16.225], [0.006, 1.719, -16.177], [4.003, 9.304, -16.211], [0.002, 5.522, -16.173], [4.007, 5.488, -16.156], [1.984, 3.621, -15.655], [6.036, 3.619, -15.674], [2.038, 7.373, -15.702], [5.985, 7.38, -15.713], [6.049, 1.519, -14.105], [1.972, 1.546, -14.056], [2.006, 9.363, -14.183], [6.017, 9.386, -14.202], [2.021, 5.528, -13.919], [6.001, 5.532, -13.937], [-0.009, 7.507, -13.467], [4.021, 3.538, -13.413], [-0.016, 3.649, -13.298], [4.017, 7.477, -13.262], [4.017, 11.081, -13.009], [-0.005, 11.102, -12.925], [6.139, 2.453, -11.839], [1.876, 2.557, -11.81], [2.11, 9.416, -11.73], [5.918, 9.405, -11.745], [1.836, 6.624, -11.397], [6.18, 6.621, -11.396], [4.008, 5.372, -11.281], [-0.002, 4.922, -10.703], [-0.0, 8.362, -10.297], [4.022, 2.853, -10.19], [4.009, 11.108, -10.139], [0.002, 11.191, -10.062], [6.057, 1.186, -9.619], [1.968, 1.198, -9.634], [4.016, 4.48, -8.115], [0.003, 4.374, -8.172], [2.014, 8.286, -8.199], [6.013, 8.289, -8.2], [1.991, 2.948, -7.897], [6.043, 2.95, -7.896], [4.011, 9.774, -8.038], [0.002, 9.788, -7.878], [6.02, 7.095, -6.02], [6.02, 1.419, -6.02], [2.007, 7.095, -6.02], [2.007, 1.419, -6.02], [0.0, 0.0, -6.02], [0.0, 5.676, -6.02], [4.013, 0.0, -6.02], [4.013, 5.676, -6.02], [0.0, 9.932, -4.013], [0.0, 4.257, -4.013], [4.013, 9.932, -4.013], [4.013, 4.257, -4.013], [2.007, 2.838, -4.013], [2.007, 8.514, -4.013], [6.02, 2.838, -4.013], [6.02, 8.514, -4.013], [2.007, 1.419, -2.007], [2.007, 7.095, -2.007], [6.02, 1.419, -2.007], [6.02, 7.095, -2.007], [4.013, 5.676, -2.007], [4.013, 0.0, -2.007], [0.0, 5.676, -2.007], [0.0, 0.0, -2.007], [4.013, 4.257, 0.0], [4.013, 9.932, 0.0], [0.0, 4.257, 0.0], [0.0, 9.932, 0.0], [6.02, 8.514, 0.0], [6.02, 2.838, 0.0], [2.007, 8.514, 0.0], [2.007, 2.838, 0.0], [6.02, 7.095, 2.007], [6.02, 1.419, 2.007], [2.007, 7.095, 2.007], [2.007, 1.419, 2.007], [0.0, 0.0, 2.007], [0.0, 5.676, 2.007], [4.013, 0.0, 2.007], [4.013, 5.676, 2.007], [0.0, 9.932, 4.013], [0.0, 4.257, 4.013], [4.013, 9.932, 4.013], [4.013, 4.257, 4.013], [2.007, 2.838, 4.013], [2.007, 8.514, 4.013], [6.02, 2.838, 4.013], [6.02, 8.514, 4.013], [2.007, 1.419, 6.02], [2.007, 7.095, 6.02], [6.02, 1.419, 6.02], [6.02, 7.095, 6.02], [4.013, 5.676, 6.02], [4.013, 0.0, 6.02], [0.0, 5.676, 6.02], [0.0, 0.0, 6.02], [6.019, 2.951, 7.948], [2.006, 2.918, 7.94], [-0.001, 9.868, 8.032], [4.013, 9.869, 8.031], [6.019, 8.445, 8.045], [3.987, 4.332, 8.06], [0.025, 4.331, 8.059], [2.006, 8.44, 8.12], [6.02, 1.521, 9.895], [2.007, 1.494, 9.864], [0.017, 0.055, 9.927], [3.998, 0.054, 9.926], [6.02, 7.001, 10.081], [3.948, 5.622, 10.18], [0.063, 5.619, 10.18], [2.004, 7.181, 10.32], [6.022, 8.788, 11.834], [6.02, 2.749, 12.114], [2.008, 2.485, 12.089], [6.02, 11.314, 12.212], [3.941, 4.177, 12.248], [0.074, 4.175, 12.247], [0.734, 10.938, 12.332], [3.28, 10.94, 12.331], [2.007, 8.512, 12.59], [6.017, 6.814, 13.141], [8.044, 1.827, 14.182], [3.995, 1.828, 14.178], [4.167, 9.222, 14.34], [7.873, 9.224, 14.342], [4.073, 5.573, 14.648], [7.966, 5.574, 14.644], [2.007, 11.154, 14.915], [2.006, 7.399, 15.024], [2.006, 3.722, 15.041], [6.019, 11.239, 15.009], [6.02, 3.649, 15.146], [6.02, 7.454, 15.46], [2.007, 1.717, 16.569], [2.007, 9.349, 16.656], [6.02, 1.728, 16.755], [2.007, 5.527, 16.869], [6.02, 9.414, 16.879], [6.02, 5.484, 16.987], [3.998, 11.236, 17.223], [0.015, 11.234, 17.221], [0.026, 3.586, 17.288], [3.987, 3.585, 17.288], [3.959, 7.461, 17.33], [0.054, 7.462, 17.33], [8.035, 1.734, 19.251], [4.004, 1.734, 19.254], [8.049, 5.516, 19.269], [3.993, 5.517, 19.27], [8.034, 9.335, 19.26], [4.006, 9.336, 19.262], [6.019, 11.216, 19.239], [2.007, 11.216, 19.25], [6.02, 3.609, 19.276], [2.007, 3.598, 19.291], [6.02, 7.441, 19.286], [2.007, 7.436, 19.319], [8.01, 11.203, 21.248], [4.029, 11.203, 21.252], [8.013, 3.62, 21.265], [4.028, 3.62, 21.266], [8.016, 7.426, 21.262], [4.024, 7.427, 21.264], [6.022, 1.731, 21.67], [2.004, 1.73, 21.636], [6.021, 5.522, 21.634], [2.006, 5.519, 21.626], [6.022, 9.315, 21.677], [2.005, 9.323, 21.654], [6.022, 11.203, 23.53], [2.004, 11.206, 23.498], [6.018, 3.619, 23.522], [2.008, 3.614, 23.502], [6.021, 7.411, 23.524], [2.005, 7.415, 23.502], [8.036, 1.733, 23.943], [4.003, 1.73, 23.923], [8.039, 5.515, 23.903], [4.001, 5.518, 23.886], [8.035, 9.31, 23.925], [4.004, 9.311, 23.923], [8.023, 3.61, 25.919], [4.016, 3.616, 25.901], [8.023, 7.414, 25.892], [4.016, 7.41, 25.886], [8.026, 11.199, 25.926], [4.012, 11.206, 25.924], [6.02, 1.733, 25.92], [2.006, 1.736, 25.925], [6.021, 5.494, 25.845], [2.005, 5.488, 25.86], [6.02, 9.345, 25.886], [2.005, 9.347, 25.894]]}}, {"contact_face": "(021)", "contact_strains_percent": [4.3, -4.6], "area_angstrom2": 91.1, "formula": "Ga39Ge112Zr28", "electron_barrier_eV": 0.45, "hole_barrier_eV": 0.2, "interface_energy_J_per_m2": 0.77, "rough_electron_barriers_at_the_semiconductors_upper_and_lower_faces_from_the_field_in_its_middle_eV": [0.57, 0.34], "k_mesh": [4, 2, 1], "largest_force_eV_per_angstrom": 0.072, "relaxation_settled": true, "thickest_mixed_layer_angstrom": 2.8, "contact_atoms": 67, "contact_atoms_over_3.6_angstrom_from_the_semiconductors": 31, "structure_from_the_learned_potential": {"lattice_angstrom": [[-8.027, 0.0, 0.0], [-4.013, -11.351, 0.0], [0.296, 5.077, 41.04]], "species": ["Ga", "Ga", "Ga", "Ga", "Ga", "Ga", "Ga", "Ga", "Ga", "Zr", "Zr", "Zr", "Ge", "Ga", "Ge", "Zr", "Zr", "Zr", "Ga", "Ge", "Ge", "Ga", "Ge", "Ge", "Ge", "Ge", "Zr", "Zr", "Ge", "Ge", "Ge", "Ge", "Ge", "Ge", "Ge", "Ge", "Ge", "Ge", "Ge", "Ge", "Ge", "Ge", "Ge", "Ge", "Ge", "Ge", "Ge", "Ge", "Ge", "Ge", "Ge", "Ge", "Ge", "Ge", "Ge", "Ge", "Ge", "Ge", "Ge", "Ge", "Ge", "Ge", "Ge", "Ge", "Ge", "Ge", "Ge", "Ge", "Ge", "Ge", "Ge", "Ge", "Ge", "Ge", "Ge", "Ge", "Ge", "Ge", "Ge", "Ge", "Ge", "Ge", "Ge", "Ge", "Ge", "Ge", "Ge", "Ge", "Ge", "Ge", "Ge", "Ge", "Ge", "Ge", "Ge", "Ge", "Ge", "Ge", "Ge", "Ge", "Ge", "Ge", "Ge", "Ge", "Ge", "Ge", "Ge", "Ge", "Ge", "Ge", "Ge", "Ge", "Ge", "Ge", "Ge", "Ge", "Ge", "Ge", "Ge", "Ge", "Ge", "Ge", "Ge", "Ge", "Zr", "Zr", "Ge", "Ge", "Ge", "Ge", "Ge", "Ge", "Ge", "Ge", "Zr", "Zr", "Zr", "Ga", "Ga", "Ga", "Zr", "Zr", "Zr", "Ga", "Ga", "Ga", "Ga", "Ga", "Ga", "Ga", "Ga", "Ga", "Zr", "Zr", "Zr", "Ga", "Ga", "Ga", "Zr", "Zr", "Zr", "Ga", "Ga", "Ga", "Ga", "Ga", "Ga", "Ga", "Ga", "Ga", "Zr", "Zr", "Zr", "Ga", "Ga", "Ga", "Zr", "Zr", "Zr"], "cartesian_positions_angstrom": [[-5.099, -3.262, -16.637], [-10.465, -10.874, -16.596], [-3.816, -7.028, -16.57], [-2.208, -2.553, -16.206], [-7.588, -10.118, -16.142], [-8.94, -6.288, -16.099], [-6.013, -5.412, -15.576], [-4.581, -9.334, -15.574], [-7.204, -1.847, -15.571], [-9.797, -8.635, -15.038], [-4.349, -1.12, -15.036], [-3.116, -4.785, -15.003], [-1.712, -0.348, -14.503], [-8.497, -4.019, -14.466], [-7.301, -7.927, -14.189], [-4.778, -7.091, -13.659], [-11.22, -11.136, -13.615], [-6.059, -3.5, -13.294], [-8.215, -10.228, -13.248], [-9.784, -6.533, -13.144], [-3.243, -2.837, -13.024], [-5.564, -9.382, -12.523], [-7.096, -6.024, -12.372], [-10.815, -8.723, -12.244], [-5.088, -1.117, -12.16], [-4.069, -5.035, -11.898], [-2.213, -0.588, -11.913], [-9.212, -4.192, -11.806], [-7.856, -1.853, -11.796], [-6.298, -3.851, -10.369], [-10.168, -9.8, -10.059], [-6.041, -9.914, -10.042], [-7.868, -5.743, -9.977], [-4.216, 0.008, -9.98], [-8.018, -0.106, -9.926], [-2.626, -5.046, -9.625], [-2.164, -2.965, -8.124], [-3.822, -6.859, -8.169], [-6.108, -2.856, -8.062], [-5.844, -8.452, -8.06], [-10.004, -8.462, -8.001], [-4.118, -1.453, -7.997], [-7.924, -7.152, -7.999], [-8.143, -1.514, -7.953], [-10.033, -9.932, -6.02], [-6.02, -9.932, -6.02], [-6.02, -4.257, -6.02], [-2.007, -4.257, -6.02], [-8.027, -5.676, -6.02], [-4.013, -5.676, -6.02], [-8.027, -11.351, -6.02], [-4.013, -11.351, -6.02], [-8.027, -7.095, -4.013], [-4.013, -7.095, -4.013], [-4.013, -1.419, -4.013], [-8.027, -1.419, -4.013], [-6.02, -2.838, -4.013], [-2.007, -2.838, -4.013], [-6.02, -8.514, -4.013], [-10.033, -8.514, -4.013], [-6.02, -4.257, -2.007], [-2.007, -4.257, -2.007], [-6.02, -9.932, -2.007], [-10.033, -9.932, -2.007], [-8.027, -11.351, -2.007], [-4.013, -11.351, -2.007], [-4.013, -5.676, -2.007], [-8.027, -5.676, -2.007], [-4.013, -1.419, 0.0], [-8.027, -1.419, 0.0], [-4.013, -7.095, 0.0], [-8.027, -7.095, 0.0], [-6.02, -8.514, 0.0], [-10.033, -8.514, 0.0], [-2.007, -2.838, 0.0], [-6.02, -2.838, 0.0], [-6.02, -9.932, 2.007], [-10.033, -9.932, 2.007], [-2.007, -4.257, 2.007], [-6.02, -4.257, 2.007], [-4.013, -5.676, 2.007], [-8.027, -5.676, 2.007], [-4.013, -11.351, 2.007], [-8.027, -11.351, 2.007], [-4.013, -7.095, 4.013], [-8.027, -7.095, 4.013], [-8.027, -1.419, 4.013], [-4.013, -1.419, 4.013], [-2.007, -2.838, 4.013], [-6.02, -2.838, 4.013], [-10.033, -8.514, 4.013], [-6.02, -8.514, 4.013], [-2.007, -4.257, 6.02], [-6.02, -4.257, 6.02], [-10.033, -9.932, 6.02], [-6.02, -9.932, 6.02], [-4.013, -11.351, 6.02], [-8.027, -11.351, 6.02], [-8.027, -5.676, 6.02], [-4.013, -5.676, 6.02], [-6.036, -2.818, 7.986], [-4.011, -1.419, 8.008], [-4.006, -7.113, 8.028], [-1.994, -2.844, 8.026], [-8.033, -1.382, 8.05], [-6.023, -8.514, 8.059], [-8.034, -7.098, 8.07], [-10.033, -8.535, 8.075], [-6.06, -4.357, 9.887], [-8.03, -11.264, 9.942], [-1.973, -4.344, 9.978], [-4.011, -5.718, 10.057], [-4.026, -11.3, 10.068], [-6.024, -9.876, 10.129], [-8.027, -5.815, 10.2], [-10.035, -9.851, 10.19], [-6.081, -2.932, 11.856], [-4.024, -1.342, 11.903], [-2.07, -2.861, 11.919], [-8.087, -1.41, 12.062], [-4.021, -7.116, 12.124], [-6.037, -8.62, 12.301], [-9.923, -8.506, 12.378], [-7.942, -6.942, 12.522], [-4.477, -4.291, 13.723], [-6.012, -0.51, 13.762], [-3.058, -0.033, 13.975], [-1.642, -3.977, 14.081], [-4.173, -10.291, 14.259], [-5.288, -6.726, 14.412], [-6.864, -3.028, 14.465], [-9.523, -9.457, 14.94], [-2.642, -6.051, 15.133], [-4.057, -2.083, 15.212], [-7.725, -5.456, 15.194], [-6.375, -9.019, 15.286], [-1.037, -1.434, 15.349], [-3.811, -8.371, 16.118], [-5.29, -4.549, 16.362], [-6.644, -0.658, 16.386], [-7.993, -11.339, 16.883], [-2.59, -3.776, 16.895], [-9.254, -7.623, 16.933], [-7.731, -3.109, 17.392], [-5.084, -10.676, 17.38], [-6.423, -6.875, 17.401], [-3.447, -6.124, 17.952], [-4.822, -2.32, 18.029], [-10.154, -9.898, 18.065], [-8.51, -5.358, 18.382], [-7.186, -9.156, 18.402], [-1.884, -1.568, 18.441], [-5.655, -4.661, 19.076], [-7.044, -0.865, 19.075], [-4.374, -8.423, 18.983], [-3.07, -3.952, 19.706], [-4.42, -0.149, 19.709], [-9.808, -7.702, 19.721], [-8.496, -3.278, 20.356], [-5.82, -10.815, 20.384], [-7.166, -7.05, 20.368], [-5.625, -2.545, 20.988], [-10.978, -10.09, 20.946], [-4.26, -6.334, 20.955], [-9.365, -5.566, 21.456], [-2.692, -1.782, 21.425], [-8.041, -9.353, 21.464], [-6.477, -4.801, 21.978], [-7.806, -1.069, 21.965], [-5.142, -8.595, 21.945], [-3.572, -4.078, 22.51], [-4.94, -0.316, 22.506], [-10.268, -7.875, 22.513], [-8.96, -3.393, 23.19], [-6.326, -11.022, 23.186], [-7.646, -7.164, 23.176], [-6.366, -2.684, 24.008], [-3.717, -10.288, 23.836], [-5.027, -6.477, 23.864]]}, "structure_relaxed_in_r2scan": {"lattice_angstrom": [[-8.027, 0.0, 0.0], [-4.013, -11.351, 0.0], [0.237, 5.113, 40.953]], "species": ["Ga", "Ga", "Ga", "Ga", "Ga", "Ga", "Ga", "Ga", "Ga", "Zr", "Zr", "Zr", "Ge", "Ga", "Ge", "Zr", "Zr", "Zr", "Ga", "Ge", "Ge", "Ga", "Ge", "Ge", "Ge", "Ge", "Zr", "Zr", "Ge", "Ge", "Ge", "Ge", "Ge", "Ge", "Ge", "Ge", "Ge", "Ge", "Ge", "Ge", "Ge", "Ge", "Ge", "Ge", "Ge", "Ge", "Ge", "Ge", "Ge", "Ge", "Ge", "Ge", "Ge", "Ge", "Ge", "Ge", "Ge", "Ge", "Ge", "Ge", "Ge", "Ge", "Ge", "Ge", "Ge", "Ge", "Ge", "Ge", "Ge", "Ge", "Ge", "Ge", "Ge", "Ge", "Ge", "Ge", "Ge", "Ge", "Ge", "Ge", "Ge", "Ge", "Ge", "Ge", "Ge", "Ge", "Ge", "Ge", "Ge", "Ge", "Ge", "Ge", "Ge", "Ge", "Ge", "Ge", "Ge", "Ge", "Ge", "Ge", "Ge", "Ge", "Ge", "Ge", "Ge", "Ge", "Ge", "Ge", "Ge", "Ge", "Ge", "Ge", "Ge", "Ge", "Ge", "Ge", "Ge", "Ge", "Ge", "Ge", "Ge", "Ge", "Ge", "Ge", "Zr", "Zr", "Ge", "Ge", "Ge", "Ge", "Ge", "Ge", "Ge", "Ge", "Zr", "Zr", "Zr", "Ga", "Ga", "Ga", "Zr", "Zr", "Zr", "Ga", "Ga", "Ga", "Ga", "Ga", "Ga", "Ga", "Ga", "Ga", "Zr", "Zr", "Zr", "Ga", "Ga", "Ga", "Zr", "Zr", "Zr", "Ga", "Ga", "Ga", "Ga", "Ga", "Ga", "Ga", "Ga", "Ga", "Zr", "Zr", "Zr", "Ga", "Ga", "Ga", "Zr", "Zr", "Zr"], "cartesian_positions_angstrom": [[-5.102, -3.277, -16.587], [-10.45, -10.885, -16.535], [-3.828, -7.046, -16.501], [-2.21, -2.577, -16.212], [-7.567, -10.137, -16.123], [-8.921, -6.294, -16.071], [-6.02, -5.421, -15.5], [-4.554, -9.338, -15.526], [-7.184, -1.843, -15.521], [-9.765, -8.634, -14.991], [-4.33, -1.147, -15.003], [-3.133, -4.797, -14.98], [-1.687, -0.378, -14.51], [-8.532, -3.988, -14.427], [-7.274, -7.932, -14.132], [-4.767, -7.072, -13.596], [-11.253, -11.153, -13.532], [-6.1, -3.499, -13.241], [-8.17, -10.252, -13.301], [-9.828, -6.513, -13.141], [-3.247, -2.862, -13.01], [-5.494, -9.402, -12.488], [-7.105, -6.025, -12.292], [-10.838, -8.712, -12.212], [-5.071, -1.091, -12.165], [-4.154, -5.002, -11.797], [-2.2, -0.613, -11.951], [-9.208, -4.193, -11.744], [-7.874, -1.842, -11.707], [-6.282, -3.838, -10.358], [-10.187, -9.808, -10.05], [-6.068, -9.891, -10.057], [-7.801, -5.723, -9.934], [-4.215, 0.045, -9.985], [-8.053, -0.075, -9.9], [-2.679, -5.171, -9.655], [-2.139, -3.006, -8.176], [-3.87, -6.894, -8.139], [-6.071, -2.842, -8.065], [-5.909, -8.46, -8.055], [-10.033, -8.475, -7.998], [-4.072, -1.438, -8.022], [-7.97, -7.145, -7.984], [-8.128, -1.529, -7.955], [-10.033, -9.932, -6.02], [-6.02, -9.932, -6.02], [-6.02, -4.257, -6.02], [-2.007, -4.257, -6.02], [-8.027, -5.676, -6.02], [-4.013, -5.676, -6.02], [-8.027, -11.351, -6.02], [-4.013, -11.351, -6.02], [-8.027, -7.095, -4.013], [-4.013, -7.095, -4.013], [-4.013, -1.419, -4.013], [-8.027, -1.419, -4.013], [-6.02, -2.838, -4.013], [-2.007, -2.838, -4.013], [-6.02, -8.514, -4.013], [-10.033, -8.514, -4.013], [-6.02, -4.257, -2.007], [-2.007, -4.257, -2.007], [-6.02, -9.932, -2.007], [-10.033, -9.932, -2.007], [-8.027, -11.351, -2.007], [-4.013, -11.351, -2.007], [-4.013, -5.676, -2.007], [-8.027, -5.676, -2.007], [-4.013, -1.419, 0.0], [-8.027, -1.419, 0.0], [-4.013, -7.095, 0.0], [-8.027, -7.095, 0.0], [-6.02, -8.514, 0.0], [-10.033, -8.514, 0.0], [-2.007, -2.838, 0.0], [-6.02, -2.838, 0.0], [-6.02, -9.932, 2.007], [-10.033, -9.932, 2.007], [-2.007, -4.257, 2.007], [-6.02, -4.257, 2.007], [-4.013, -5.676, 2.007], [-8.027, -5.676, 2.007], [-4.013, -11.351, 2.007], [-8.027, -11.351, 2.007], [-4.013, -7.095, 4.013], [-8.027, -7.095, 4.013], [-8.027, -1.419, 4.013], [-4.013, -1.419, 4.013], [-2.007, -2.838, 4.013], [-6.02, -2.838, 4.013], [-10.033, -8.514, 4.013], [-6.02, -8.514, 4.013], [-2.007, -4.257, 6.02], [-6.02, -4.257, 6.02], [-10.033, -9.932, 6.02], [-6.02, -9.932, 6.02], [-4.013, -11.351, 6.02], [-8.027, -11.351, 6.02], [-8.027, -5.676, 6.02], [-4.013, -5.676, 6.02], [-6.044, -2.811, 7.976], [-4.024, -1.432, 8.006], [-4.02, -7.124, 8.026], [-2.002, -2.841, 8.028], [-8.037, -1.379, 8.066], [-6.032, -8.534, 8.063], [-8.03, -7.103, 8.068], [-10.036, -8.536, 8.079], [-6.053, -4.311, 9.89], [-8.061, -11.319, 9.962], [-1.999, -4.375, 9.956], [-4.038, -5.73, 10.053], [-4.042, -11.307, 10.108], [-6.065, -9.913, 10.13], [-8.019, -5.787, 10.17], [-10.043, -9.86, 10.205], [-6.156, -2.98, 11.918], [-3.987, -1.385, 11.963], [-2.066, -2.919, 11.9], [-8.15, -1.423, 12.118], [-4.096, -7.177, 12.077], [-6.109, -8.651, 12.281], [-9.91, -8.434, 12.322], [-7.924, -6.875, 12.463], [-4.53, -4.2, 13.779], [-5.996, -0.637, 13.769], [-3.022, 0.039, 13.92], [-1.658, -3.982, 14.083], [-4.05, -10.268, 14.27], [-5.196, -6.7, 14.373], [-6.866, -3.049, 14.576], [-9.409, -9.486, 14.777], [-2.649, -6.007, 15.177], [-3.946, -2.033, 15.19], [-7.683, -5.5, 15.112], [-6.283, -9.038, 15.267], [-1.004, -1.372, 15.295], [-3.722, -8.384, 16.089], [-5.281, -4.536, 16.379], [-6.609, -0.668, 16.395], [-7.938, -11.329, 16.869], [-2.589, -3.736, 16.863], [-9.189, -7.64, 16.866], [-7.754, -3.081, 17.372], [-5.026, -10.664, 17.353], [-6.409, -6.875, 17.375], [-3.399, -6.085, 17.961], [-4.818, -2.293, 18.01], [-10.11, -9.892, 18.038], [-8.502, -5.345, 18.333], [-7.166, -9.149, 18.376], [-1.855, -1.554, 18.398], [-5.67, -4.63, 19.062], [-7.049, -0.839, 19.071], [-4.354, -8.395, 18.928], [-3.066, -3.922, 19.684], [-4.414, -0.126, 19.691], [-9.77, -7.706, 19.673], [-8.475, -3.261, 20.331], [-5.792, -10.803, 20.325], [-7.14, -7.04, 20.338], [-5.628, -2.516, 20.967], [-10.978, -10.055, 20.914], [-4.263, -6.307, 20.918], [-9.391, -5.548, 21.399], [-2.718, -1.754, 21.39], [-8.039, -9.334, 21.42], [-6.482, -4.788, 21.948], [-7.823, -1.048, 21.94], [-5.136, -8.587, 21.879], [-3.608, -4.05, 22.473], [-4.975, -0.279, 22.471], [-10.3, -7.844, 22.476], [-8.993, -3.375, 23.145], [-6.348, -11.002, 23.129], [-7.667, -7.153, 23.126], [-6.402, -2.661, 23.972], [-3.739, -10.262, 23.799], [-5.038, -6.475, 23.807]]}}, {"contact_face": "(021)", "contact_strains_percent": [4.7, -5.0], "area_angstrom2": 91.1, "formula": "Ga39Ge104Zr27", "electron_barrier_eV": 0.5, "hole_barrier_eV": 0.15, "interface_energy_J_per_m2": 0.88, "k_mesh": [4, 4, 1], "largest_force_eV_per_angstrom": 0.072, "relaxation_settled": true, "thickest_mixed_layer_angstrom": 1.9, "contact_atoms": 66, "contact_atoms_over_3.6_angstrom_from_the_semiconductors": 35, "structure_from_the_learned_potential": {"lattice_angstrom": [[8.027, 5.676, 0.0], [-8.027, 5.676, 0.0], [-5.75, 0.71, 38.676]], "species": ["Ga", "Ga", "Ga", "Ga", "Ga", "Ga", "Ga", "Ga", "Ga", "Zr", "Zr", "Zr", "Ga", "Ga", "Ga", "Zr", "Zr", "Zr", "Ge", "Ge", "Ge", "Ge", "Ge", "Ge", "Ge", "Ge", "Ge", "Zr", "Ge", "Ge", "Ge", "Ge", "Ge", "Ge", "Ge", "Ge", "Ge", "Ge", "Ge", "Ge", "Ge", "Ge", "Ge", "Ge", "Ge", "Ge", "Ge", "Ge", "Ge", "Ge", "Ge", "Ge", "Ge", "Ge", "Ge", "Ge", "Ge", "Ge", "Ge", "Ge", "Ge", "Ge", "Ge", "Ge", "Ge", "Ge", "Ge", "Ge", "Ge", "Ge", "Ge", "Ge", "Ge", "Ge", "Ge", "Ge", "Ge", "Ge", "Ge", "Ge", "Ge", "Ge", "Ge", "Ge", "Ge", "Ge", "Ge", "Ge", "Ge", "Ge", "Ge", "Ge", "Ge", "Ge", "Ge", "Ge", "Ge", "Ge", "Ge", "Ge", "Ge", "Ge", "Ge", "Ge", "Ge", "Ge", "Ge", "Ge", "Ge", "Ge", "Ge", "Ge", "Ge", "Ge", "Ge", "Ge", "Zr", "Ge", "Ge", "Ge", "Ge", "Ge", "Zr", "Ge", "Ge", "Zr", "Zr", "Zr", "Ga", "Ga", "Ga", "Zr", "Zr", "Zr", "Ga", "Ga", "Ga", "Ga", "Ga", "Ga", "Ga", "Ga", "Ga", "Zr", "Zr", "Zr", "Ga", "Ga", "Ga", "Zr", "Zr", "Zr", "Ga", "Ga", "Ga", "Ga", "Ga", "Ga", "Ga", "Ga", "Ga", "Zr", "Zr", "Zr", "Ga", "Ga", "Ga", "Zr", "Zr", "Zr"], "cartesian_positions_angstrom": [[3.581, 3.927, -16.416], [-4.462, 5.78, -16.406], [3.537, 7.708, -16.389], [-1.301, 2.03, -15.974], [-1.294, 5.783, -15.968], [-1.245, 9.609, -15.881], [2.038, 1.966, -15.522], [2.001, 5.872, -15.462], [1.964, 9.587, -15.363], [-2.924, 7.699, -14.852], [-3.045, 3.89, -14.855], [5.061, 5.816, -14.822], [-0.24, 3.923, -14.246], [-0.073, 0.207, -14.068], [-0.116, 7.654, -14.037], [2.489, 3.87, -13.622], [-5.34, 5.879, -13.37], [2.549, 7.759, -13.176], [-1.697, 9.627, -13.057], [-2.126, 5.834, -13.035], [-2.064, 1.871, -13.016], [0.881, 5.75, -12.407], [0.988, 2.019, -12.263], [0.684, 9.787, -12.162], [4.27, 5.213, -12.139], [-3.541, 8.166, -12.07], [-3.763, 3.906, -11.922], [-0.942, 3.817, -11.55], [2.123, 7.408, -10.275], [-2.202, 7.186, -10.108], [-1.802, 1.477, -10.083], [-6.123, 6.893, -10.051], [-4.042, 5.533, -10.028], [-0.02, 11.072, -10.015], [0.032, 6.013, -9.973], [4.099, 5.963, -9.862], [2.002, 2.82, -8.11], [0.035, 4.329, -8.09], [-1.927, 2.855, -8.025], [2.015, 8.51, -8.043], [3.992, 4.287, -8.051], [-2.082, 8.506, -8.021], [-3.996, 4.203, -7.977], [-0.033, 9.837, -7.954], [2.007, 7.095, -6.02], [-2.007, 7.095, -6.02], [6.02, 7.095, -6.02], [-6.02, 7.095, -6.02], [-4.013, 5.676, -6.02], [0.0, 0.0, -6.02], [0.0, 5.676, -6.02], [4.013, 5.676, -6.02], [-4.013, 4.257, -4.013], [0.0, 9.932, -4.013], [0.0, 4.257, -4.013], [4.013, 4.257, -4.013], [-2.007, 8.514, -4.013], [2.007, 2.838, -4.013], [2.007, 8.514, -4.013], [-2.007, 2.838, -4.013], [-2.007, 7.095, -2.007], [-6.02, 7.095, -2.007], [2.007, 7.095, -2.007], [6.02, 7.095, -2.007], [-8.027, 5.676, -2.007], [4.013, 5.676, -2.007], [-4.013, 5.676, -2.007], [0.0, 5.676, -2.007], [0.0, 9.932, 0.0], [4.013, 4.257, 0.0], [-4.013, 4.257, 0.0], [0.0, 4.257, 0.0], [2.007, 2.838, 0.0], [-2.007, 2.838, 0.0], [-2.007, 8.514, 0.0], [2.007, 8.514, 0.0], [-6.02, 7.095, 2.007], [6.02, 7.095, 2.007], [-2.007, 7.095, 2.007], [2.007, 7.095, 2.007], [4.013, 5.676, 2.007], [0.0, 5.676, 2.007], [-8.027, 5.676, 2.007], [-4.013, 5.676, 2.007], [4.013, 4.257, 4.013], [0.0, 4.257, 4.013], [0.0, 9.932, 4.013], [-4.013, 4.257, 4.013], [-2.007, 2.838, 4.013], [2.007, 8.514, 4.013], [2.007, 2.838, 4.013], [-2.007, 8.514, 4.013], [6.02, 7.095, 6.02], [2.007, 7.095, 6.02], [-6.02, 7.095, 6.02], [-2.007, 7.095, 6.02], [0.0, 5.676, 6.02], [-4.013, 5.676, 6.02], [4.013, 5.676, 6.02], [0.0, 0.0, 6.02], [-2.007, 2.948, 7.93], [-4.116, 4.202, 7.969], [0.037, 9.912, 8.038], [2.031, 2.822, 8.031], [0.071, 4.262, 8.045], [-2.001, 8.522, 8.052], [4.008, 4.299, 8.083], [1.963, 8.39, 8.143], [5.989, 7.098, 9.814], [-1.936, 6.788, 9.806], [-4.052, 5.574, 9.999], [-0.016, 0.061, 10.027], [2.082, 1.492, 10.126], [3.899, 5.576, 10.229], [0.077, 5.366, 10.247], [1.85, 7.116, 10.363], [-4.036, 3.037, 11.184], [-1.24, 2.643, 11.965], [-0.758, 10.027, 11.988], [-1.342, 7.441, 12.028], [2.319, 2.973, 12.187], [-5.615, 4.841, 12.295], [5.118, 6.095, 12.586], [-2.758, 4.711, 12.945], [-3.25, 8.792, 12.967], [0.252, 4.7, 13.018], [0.995, 8.287, 13.17], [0.592, 0.876, 13.239], [2.927, 5.052, 14.018], [3.594, 8.214, 13.95], [-4.708, 6.7, 13.97], [-1.885, 6.618, 14.675], [-1.737, 2.675, 14.779], [-1.577, 10.232, 14.776], [1.279, 2.851, 15.223], [1.431, 10.293, 15.23], [1.138, 6.437, 15.295], [4.514, 6.389, 15.602], [-3.527, 4.606, 15.733], [-3.563, 8.516, 15.767], [-0.154, 0.838, 16.188], [-0.162, 8.407, 16.168], [-0.424, 4.633, 16.272], [2.823, 8.346, 16.763], [2.741, 4.637, 16.932], [-5.204, 6.551, 16.827], [-2.418, 2.672, 17.514], [5.622, 4.686, 17.511], [-2.395, 6.563, 17.481], [0.426, 2.725, 18.203], [0.448, 10.294, 18.169], [0.451, 6.529, 18.213], [3.473, 2.734, 18.853], [-4.501, 4.609, 18.775], [3.489, 6.523, 18.85], [6.794, 6.504, 19.299], [-1.255, 8.417, 19.265], [-1.273, 4.631, 19.237], [1.935, 8.429, 19.758], [1.888, 4.626, 19.795], [-6.097, 6.493, 19.764], [-2.971, 2.724, 20.282], [5.03, 4.618, 20.306], [-2.99, 6.527, 20.275], [-0.13, 2.751, 21.014], [-0.113, 10.294, 20.993], [-0.144, 6.516, 21.021], [2.706, 2.743, 21.756], [-5.253, 4.617, 21.759], [2.72, 6.514, 21.751]]}, "structure_relaxed_in_r2scan": {"lattice_angstrom": [[8.027, 5.676, 0.0], [-8.027, 5.676, 0.0], [-5.768, 0.657, 38.489]], "species": ["Ga", "Ga", "Ga", "Ga", "Ga", "Ga", "Ga", "Ga", "Ga", "Zr", "Zr", "Zr", "Ga", "Ga", "Ga", "Zr", "Zr", "Zr", "Ge", "Ge", "Ge", "Ge", "Ge", "Ge", "Ge", "Ge", "Ge", "Zr", "Ge", "Ge", "Ge", "Ge", "Ge", "Ge", "Ge", "Ge", "Ge", "Ge", "Ge", "Ge", "Ge", "Ge", "Ge", "Ge", "Ge", "Ge", "Ge", "Ge", "Ge", "Ge", "Ge", "Ge", "Ge", "Ge", "Ge", "Ge", "Ge", "Ge", "Ge", "Ge", "Ge", "Ge", "Ge", "Ge", "Ge", "Ge", "Ge", "Ge", "Ge", "Ge", "Ge", "Ge", "Ge", "Ge", "Ge", "Ge", "Ge", "Ge", "Ge", "Ge", "Ge", "Ge", "Ge", "Ge", "Ge", "Ge", "Ge", "Ge", "Ge", "Ge", "Ge", "Ge", "Ge", "Ge", "Ge", "Ge", "Ge", "Ge", "Ge", "Ge", "Ge", "Ge", "Ge", "Ge", "Ge", "Ge", "Ge", "Ge", "Ge", "Ge", "Ge", "Ge", "Ge", "Ge", "Ge", "Ge", "Zr", "Ge", "Ge", "Ge", "Ge", "Ge", "Zr", "Ge", "Ge", "Zr", "Zr", "Zr", "Ga", "Ga", "Ga", "Zr", "Zr", "Zr", "Ga", "Ga", "Ga", "Ga", "Ga", "Ga", "Ga", "Ga", "Ga", "Zr", "Zr", "Zr", "Ga", "Ga", "Ga", "Zr", "Zr", "Zr", "Ga", "Ga", "Ga", "Ga", "Ga", "Ga", "Ga", "Ga", "Ga", "Zr", "Zr", "Zr", "Ga", "Ga", "Ga", "Zr", "Zr", "Zr"], "cartesian_positions_angstrom": [[3.594, 3.941, -16.252], [-4.414, 5.778, -16.275], [3.562, 7.725, -16.238], [-1.252, 2.044, -15.851], [-1.257, 5.8, -15.883], [-1.223, 9.624, -15.846], [2.096, 1.976, -15.385], [2.042, 5.854, -15.321], [2.018, 9.619, -15.247], [-2.877, 7.707, -14.759], [-2.998, 3.894, -14.709], [5.114, 5.831, -14.674], [-0.195, 3.948, -14.157], [0.016, 0.271, -13.966], [-0.066, 7.604, -13.966], [2.515, 3.866, -13.457], [-5.286, 5.897, -13.198], [2.585, 7.759, -13.089], [-1.64, 9.625, -13.055], [-2.082, 5.812, -12.979], [-1.989, 1.894, -12.902], [0.927, 5.754, -12.315], [1.023, 2.068, -12.145], [0.72, 9.748, -12.152], [4.328, 5.188, -12.058], [-3.416, 8.2, -11.99], [-3.724, 3.873, -11.822], [-0.91, 3.853, -11.426], [2.175, 7.473, -10.228], [-2.197, 7.145, -10.045], [-1.784, 1.459, -10.082], [-6.151, 6.848, -9.981], [-4.043, 5.536, -9.999], [-0.025, 11.027, -10.002], [0.08, 6.087, -9.925], [4.108, 5.99, -9.807], [2.0, 2.829, -8.1], [0.029, 4.333, -8.088], [-1.941, 2.867, -8.033], [2.008, 8.527, -8.002], [3.997, 4.286, -8.037], [-2.086, 8.5, -7.993], [-4.011, 4.207, -7.962], [-0.049, 9.823, -7.928], [2.007, 7.095, -6.02], [-2.007, 7.095, -6.02], [6.02, 7.095, -6.02], [-6.02, 7.095, -6.02], [-4.013, 5.676, -6.02], [0.0, 0.0, -6.02], [0.0, 5.676, -6.02], [4.013, 5.676, -6.02], [-4.013, 4.257, -4.013], [0.0, 9.932, -4.013], [0.0, 4.257, -4.013], [4.013, 4.257, -4.013], [-2.007, 8.514, -4.013], [2.007, 2.838, -4.013], [2.007, 8.514, -4.013], [-2.007, 2.838, -4.013], [-2.007, 7.095, -2.007], [-6.02, 7.095, -2.007], [2.007, 7.095, -2.007], [6.02, 7.095, -2.007], [-8.027, 5.676, -2.007], [4.013, 5.676, -2.007], [-4.013, 5.676, -2.007], [0.0, 5.676, -2.007], [0.0, 9.932, 0.0], [4.013, 4.257, 0.0], [-4.013, 4.257, 0.0], [0.0, 4.257, 0.0], [2.007, 2.838, 0.0], [-2.007, 2.838, 0.0], [-2.007, 8.514, 0.0], [2.007, 8.514, 0.0], [-6.02, 7.095, 2.007], [6.02, 7.095, 2.007], [-2.007, 7.095, 2.007], [2.007, 7.095, 2.007], [4.013, 5.676, 2.007], [0.0, 5.676, 2.007], [-8.027, 5.676, 2.007], [-4.013, 5.676, 2.007], [4.013, 4.257, 4.013], [0.0, 4.257, 4.013], [0.0, 9.932, 4.013], [-4.013, 4.257, 4.013], [-2.007, 2.838, 4.013], [2.007, 8.514, 4.013], [2.007, 2.838, 4.013], [-2.007, 8.514, 4.013], [6.02, 7.095, 6.02], [2.007, 7.095, 6.02], [-6.02, 7.095, 6.02], [-2.007, 7.095, 6.02], [0.0, 5.676, 6.02], [-4.013, 5.676, 6.02], [4.013, 5.676, 6.02], [0.0, 0.0, 6.02], [-2.004, 2.945, 7.955], [-4.087, 4.247, 7.985], [0.044, 9.902, 8.003], [2.037, 2.832, 8.018], [0.073, 4.262, 8.04], [-1.996, 8.522, 8.044], [4.022, 4.304, 8.068], [1.99, 8.428, 8.094], [6.0, 7.047, 9.822], [-1.901, 6.792, 9.788], [-4.018, 5.591, 10.046], [0.012, 0.043, 9.988], [2.112, 1.493, 10.11], [3.887, 5.608, 10.189], [0.097, 5.379, 10.218], [1.838, 7.151, 10.251], [-4.068, 3.028, 11.118], [-1.289, 2.606, 11.947], [-0.733, 10.056, 11.959], [-1.435, 7.569, 12.018], [2.242, 2.89, 12.245], [-5.654, 4.738, 12.375], [5.077, 6.076, 12.574], [-2.798, 4.714, 12.888], [-3.378, 8.812, 12.986], [0.16, 4.661, 12.993], [0.941, 8.231, 13.206], [0.537, 0.856, 13.276], [2.734, 5.324, 13.893], [3.566, 8.167, 13.91], [-4.751, 6.664, 13.95], [-1.924, 6.6, 14.647], [-1.793, 2.644, 14.75], [-1.603, 10.18, 14.701], [1.178, 2.837, 15.236], [1.371, 10.218, 15.228], [0.976, 6.402, 15.336], [4.52, 6.342, 15.582], [-3.555, 4.578, 15.73], [-3.607, 8.476, 15.746], [-0.229, 0.787, 16.194], [-0.258, 8.386, 16.21], [-0.534, 4.596, 16.298], [2.787, 8.294, 16.705], [2.688, 4.614, 16.849], [-5.274, 6.518, 16.765], [-2.445, 2.591, 17.482], [5.616, 4.653, 17.471], [-2.466, 6.555, 17.483], [0.439, 2.688, 18.16], [0.457, 10.255, 18.16], [0.431, 6.491, 18.202], [3.505, 2.71, 18.766], [-4.448, 4.566, 18.699], [3.506, 6.483, 18.777], [6.8, 6.46, 19.254], [-1.265, 8.382, 19.238], [-1.314, 4.587, 19.169], [1.978, 8.392, 19.696], [1.911, 4.587, 19.74], [-6.055, 6.455, 19.699], [-2.948, 2.674, 20.265], [5.026, 4.586, 20.268], [-2.992, 6.497, 20.267], [-0.089, 2.722, 20.936], [-0.105, 10.232, 20.946], [-0.135, 6.485, 20.973], [2.762, 2.704, 21.687], [-5.233, 4.576, 21.682], [2.748, 6.481, 21.677]]}}], "notes_on_the_results": {"notes": ["at electron barriers under 0.28 eV the Fermi level is inside r²SCAN's own conduction band, whose electrons may hold the barrier up", "in all of its cells the two crystals have mixed, so the interface isn't abrupt: the barrier there is that of the mixed layer found, and not of the contact's own crystal and face, and the interface energy includes the heat of that reaction, as far as this thin cell and short search let it go", "the search could add or remove atoms at the chemical potentials given, as if from a reservoir, and the interface energy includes what that gained; had the two crystals been their only source, with pure elements left over, the same cells would give 1.43 J/m², or less if those elements reacted in turn"]}, "run_times": ["structure search with the learned potential PET-MAD, 4 runs (131 to 200 atoms): 750 to 1,011 s each on 16 vCPUs (AMD EPYC).", "r²SCAN relaxation in our DFT code, 2 runs (131 to 170 atoms): 209 to 464 s each on 16 vCPUs (AMD EPYC).", "r²SCAN single point in our DFT code (131 atoms): 791 s on 16 vCPUs (AMD EPYC).", "r²SCAN relaxation in our DFT code, 2 runs (179 to 200 atoms): 200 to 473 s each on 60 vCPUs (AMD EPYC).", "r²SCAN single point in our DFT code, 3 runs (170 to 200 atoms): 154 to 271 s each on 60 vCPUs (AMD EPYC, Intel Xeon)."]}